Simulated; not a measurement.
{"series": "Binding of L, with a charge of 0, to give Ni(II) with 1 × L, at a net charge of +2", "what_changes": "the ligand L", "about": "These values are gathered from the members' own records, and the series may have further members that aren't given here. A pair of members is compared in the methods that have both. The methods disagree on it if two put it in opposite orders, each by more than any stated margin, and it's otherwise too close to tell if one is within that margin. Signs are counted likewise. A percentage is null where the mean size is within the margin. Agreement between methods doesn't show that they're right.", "quantities": [{"quantity": "log₁₀ K of binding, with 12 outer waters", "methods_and_checks": ["Single points in def2-TZVPD and SMD water, with any CCSD(T) in a local approximation (DLPNO) and near its basis limit, on B3LYP-D4's structures and vibrations of the lowest forms that a learned potential proposed, at 25 °C. Any CCSD(T) has ωB97M-V's outer waters. All methods share their arrangements, which scatter by about 6 kJ/mol a solute, so small differences between members may be chance. Against 553 binding constants that were measured, or follow from measured constants, ωB97M-V's values with 12 outer waters were 2.5 powers of ten off on average (50% of their mean size), with a mean error of +1.8. The other methods' average misses were: PBE0-D3(BJ) 3.3, r²SCAN-D4 2.9, CCSD(T) 2.5 (on 131). Between like-charged cases that differ only in the ion or the ligand, the 2741 changes were off by 67% of their measured mean size, and 92% of the 1754 of a power of ten or more had the right sign. Within one oxidation state, the 2708 changes were off by 67% of their measured mean size, and 92% of the 1736 of a power of ten or more had the right sign. The check of ωB97M-V, whose marks were 2 powers of ten, 50% and 85%, was missed."], "members": [{"member": "1,2,3-triazole, as C₂H₃N₃", "note": "[Ni(H₂O)₆]²⁺ + C₂H₃N₃ ⇌ [Ni(C₂H₃N₃)(H₂O)₅]²⁺ + H₂O. Its record lists a doubt.", "ωB97M-V": 2.4, "PBE0-D3(BJ)": 1.9, "r²SCAN-D4": 2.1}, {"member": "1,2,4-triazole, as C₂H₃N₃", "note": "[Ni(H₂O)₆]²⁺ + C₂H₃N₃ ⇌ [Ni(C₂H₃N₃)(H₂O)₅]²⁺ + H₂O.", "ωB97M-V": 4.0, "PBE0-D3(BJ)": 4.7, "r²SCAN-D4": 4.7}, {"member": "1,3-diaminopropane, as C₃H₁₀N₂", "note": "[Ni(H₂O)₆]²⁺ + C₃H₁₀N₂ ⇌ [Ni(C₃H₁₀N₂)(H₂O)₄]²⁺ + 2 H₂O.", "ωB97M-V": 11.6, "PBE0-D3(BJ)": 12.9, "r²SCAN-D4": 11.4}, {"member": "2,2′-bipyridine, as C₁₀H₈N₂", "note": "[Ni(H₂O)₆]²⁺ + C₁₀H₈N₂ ⇌ [Ni(C₁₀H₈N₂)(H₂O)₄]²⁺ + 2 H₂O.", "ωB97M-V": 9.6, "PBE0-D3(BJ)": 12.3, "r²SCAN-D4": 11.2}, {"member": "3-amino-1,2,4-triazole, as C₂H₄N₄", "note": "[Ni(H₂O)₆]²⁺ + C₂H₄N₄ ⇌ [Ni(C₂H₄N₄)(H₂O)₅]²⁺ + H₂O.", "ωB97M-V": 5.6, "PBE0-D3(BJ)": 5.2, "r²SCAN-D4": 4.9}, {"member": "acetonitrile, as C₂H₃N", "note": "[Ni(H₂O)₆]²⁺ + C₂H₃N ⇌ [Ni(C₂H₃N)(H₂O)₅]²⁺ + H₂O.", "ωB97M-V": 4.5, "PBE0-D3(BJ)": 5.5, "r²SCAN-D4": 5.3}, {"member": "ammonia, as NH₃", "note": "[Ni(H₂O)₆]²⁺ + NH₃ ⇌ [Ni(NH₃)(H₂O)₅]²⁺ + H₂O.", "ωB97M-V": 5.3, "PBE0-D3(BJ)": 6.1, "r²SCAN-D4": 5.3}, {"member": "benzimidazole, as C₇H₆N₂", "note": "[Ni(H₂O)₆]²⁺ + C₇H₆N₂ ⇌ [Ni(C₇H₆N₂)(H₂O)₅]²⁺ + H₂O.", "ωB97M-V": 4.6, "PBE0-D3(BJ)": 4.4, "r²SCAN-D4": 4.4}, {"member": "benzotriazole, as C₆H₅N₃", "note": "[Ni(H₂O)₆]²⁺ + C₆H₅N₃ ⇌ [Ni(C₆H₅N₃)(H₂O)₅]²⁺ + H₂O.", "ωB97M-V": 2.6, "PBE0-D3(BJ)": 2.0, "r²SCAN-D4": 2.2}, {"member": "diethylenetriamine, as C₄H₁₃N₃", "note": "[Ni(H₂O)₆]²⁺ + C₄H₁₃N₃ ⇌ [Ni(C₄H₁₃N₃)(H₂O)₃]²⁺ + 3 H₂O.", "ωB97M-V": 15.6, "PBE0-D3(BJ)": 17.1, "r²SCAN-D4": 14.6}, {"member": "ethanolamine, as C₂H₇NO", "note": "[Ni(H₂O)₆]²⁺ + C₂H₇NO ⇌ [Ni(C₂H₇NO)(H₂O)₄]²⁺ + 2 H₂O.", "ωB97M-V": 6.8, "PBE0-D3(BJ)": 7.8, "r²SCAN-D4": 6.6}, {"member": "ethylene glycol, as C₂H₆O₂", "note": "[Ni(H₂O)₆]²⁺ + C₂H₆O₂ ⇌ [Ni(C₂H₆O₂)(H₂O)₄]²⁺ + 2 H₂O.", "ωB97M-V": 1.7, "PBE0-D3(BJ)": 2.9, "r²SCAN-D4": 2.0}, {"member": "ethylenediamine, as C₂H₈N₂", "note": "[Ni(H₂O)₆]²⁺ + C₂H₈N₂ ⇌ [Ni(C₂H₈N₂)(H₂O)₄]²⁺ + 2 H₂O. Its record lists a doubt.", "ωB97M-V": 12.0, "PBE0-D3(BJ)": 13.2, "r²SCAN-D4": 11.8}, {"member": "hydrazine, as N₂H₄", "note": "[Ni(H₂O)₆]²⁺ + N₂H₄ ⇌ [Ni(N₂H₄)(H₂O)₅]²⁺ + H₂O.", "ωB97M-V": 4.5, "PBE0-D3(BJ)": 4.7, "r²SCAN-D4": 4.6}, {"member": "hydroxylamine, as NH₂OH", "note": "[Ni(H₂O)₆]²⁺ + NH₂OH ⇌ [Ni(NH₂OH)(H₂O)₅]²⁺ + H₂O.", "ωB97M-V": 3.4, "PBE0-D3(BJ)": 3.9, "r²SCAN-D4": 3.8}, {"member": "imidazole, as C₃H₄N₂", "note": "[Ni(H₂O)₆]²⁺ + C₃H₄N₂ ⇌ [Ni(C₃H₄N₂)(H₂O)₅]²⁺ + H₂O.", "ωB97M-V": 5.4, "PBE0-D3(BJ)": 4.7, "r²SCAN-D4": 4.7}, {"member": "methylamine, as CH₅N", "note": "[Ni(H₂O)₆]²⁺ + CH₅N ⇌ [Ni(CH₅N)(H₂O)₅]²⁺ + H₂O.", "ωB97M-V": 5.0, "PBE0-D3(BJ)": 5.8, "r²SCAN-D4": 5.3}, {"member": "pyrazole, as C₃H₄N₂", "note": "[Ni(H₂O)₆]²⁺ + C₃H₄N₂ ⇌ [Ni(C₃H₄N₂)(H₂O)₅]²⁺ + H₂O.", "ωB97M-V": 5.8, "PBE0-D3(BJ)": 5.3, "r²SCAN-D4": 5.4}, {"member": "pyridine, as C₅H₅N", "note": "[Ni(H₂O)₆]²⁺ + C₅H₅N ⇌ [Ni(C₅H₅N)(H₂O)₅]²⁺ + H₂O.", "ωB97M-V": 6.0, "PBE0-D3(BJ)": 6.9, "r²SCAN-D4": 6.8}, {"member": "thiazole, as C₃H₃NS", "note": "[Ni(H₂O)₆]²⁺ + C₃H₃NS ⇌ [Ni(C₃H₃NS)(H₂O)₅]²⁺ + H₂O.", "ωB97M-V": 5.8, "PBE0-D3(BJ)": 6.0, "r²SCAN-D4": 5.4}, {"member": "thiourea, as CH₄N₂S", "note": "[Ni(H₂O)₆]²⁺ + CH₄N₂S ⇌ [Ni(CH₄N₂S)(H₂O)₅]²⁺ + H₂O. Its record lists a doubt.", "ωB97M-V": 1.5, "PBE0-D3(BJ)": 2.8, "r²SCAN-D4": 2.5}, {"member": "triethanolamine, as C₆H₁₅NO₃", "note": "[Ni(H₂O)₆]²⁺ + C₆H₁₅NO₃ ⇌ [Ni(C₆H₁₅NO₃)(H₂O)₂]²⁺ + 4 H₂O.", "ωB97M-V": 9.7, "PBE0-D3(BJ)": 11.0, "r²SCAN-D4": 10.2}, {"member": "triethylenetetramine, as C₆H₁₈N₄", "note": "[Ni(H₂O)₆]²⁺ + C₆H₁₈N₄ ⇌ [Ni(C₆H₁₈N₄)(H₂O)₂]²⁺ + 4 H₂O.", "ωB97M-V": 21.0, "PBE0-D3(BJ)": 23.1, "r²SCAN-D4": 20.6}, {"member": "urea, as CH₄N₂O", "note": "[Ni(H₂O)₆]²⁺ + CH₄N₂O ⇌ [Ni(CH₄N₂O)(H₂O)₅]²⁺ + H₂O. Its record lists a doubt.", "ωB97M-V": 0.8, "PBE0-D3(BJ)": 1.4, "r²SCAN-D4": 1.0}], "agreement": {"margin": 0.5, "all methods": {"on_each_member's_sign": {"agree": 24, "disagree": 0}, "on_each_pair's_order": {"agree": 226, "disagree": 6, "too_close_to_tell": 44}}, "PBE0-D3(BJ) against ωB97M-V": {"on_each_member's_sign": {"agree": 24, "disagree": 0}, "on_each_pair's_order": {"agree": 230, "disagree": 6, "too_close_to_tell": 40}, "mean_difference": 0.683, "mean_absolute_difference_as_percent_of_the_mean_size": 14.3, "mean_absolute_difference_in_changes_between_members_as_percent_of_their_mean_size": 20.2}, "r²SCAN-D4 against ωB97M-V": {"on_each_member's_sign": {"agree": 24, "disagree": 0}, "on_each_pair's_order": {"agree": 228, "disagree": 1, "too_close_to_tell": 47}, "mean_difference": 0.0667, "mean_absolute_difference_as_percent_of_the_mean_size": 7.6, "mean_absolute_difference_in_changes_between_members_as_percent_of_their_mean_size": 14.2}}}, {"quantity": "log₁₀ K of binding, with no outer waters", "methods_and_checks": ["Single points in def2-TZVPD and SMD water, with any CCSD(T) in a local approximation (DLPNO) and near its basis limit, on B3LYP-D4's structures and vibrations of the lowest forms that a learned potential proposed, at 25 °C. Each species' form was chosen by ωB97M-V, allowing for outer waters, and so needn't be its lowest without them, or in another method. Against 553 binding constants that were measured, or follow from measured constants, ωB97M-V's values with no outer waters were 9.3 powers of ten off on average (185% of their mean size), with a mean error of +9.3. The other methods' average misses were: PBE0-D3(BJ) 10.0, r²SCAN-D4 10.1, LC-ωPBE-D3(BJ) 10.4, CCSD(T) 9.1 (on 188). Between like-charged cases that differ only in the ion or the ligand, the 2741 changes were off by 121% of their measured mean size, and 93% of the 1754 of a power of ten or more had the right sign. Within one oxidation state, the 2708 changes were off by 120% of their measured mean size, and 93% of the 1736 of a power of ten or more had the right sign. The check of ωB97M-V, whose marks were 2 powers of ten, 50% and 85%, was missed."], "members": [{"member": "1,2,3-triazole, as C₂H₃N₃", "note": "[Ni(H₂O)₆]²⁺ + C₂H₃N₃ ⇌ [Ni(C₂H₃N₃)(H₂O)₅]²⁺ + H₂O. Its record lists a doubt.", "ωB97M-V": 2.1, "PBE0-D3(BJ)": 2.8, "r²SCAN-D4": 2.6, "LC-ωPBE-D3(BJ)": 3.4}, {"member": "1,2,4-triazole, as C₂H₃N₃", "note": "[Ni(H₂O)₆]²⁺ + C₂H₃N₃ ⇌ [Ni(C₂H₃N₃)(H₂O)₅]²⁺ + H₂O.", "ωB97M-V": 1.6, "PBE0-D3(BJ)": 2.3, "r²SCAN-D4": 2.0, "LC-ωPBE-D3(BJ)": 3.0}, {"member": "1,3-diaminopropane, as C₃H₁₀N₂", "note": "[Ni(H₂O)₆]²⁺ + C₃H₁₀N₂ ⇌ [Ni(C₃H₁₀N₂)(H₂O)₄]²⁺ + 2 H₂O.", "ωB97M-V": 13.5, "PBE0-D3(BJ)": 15.0, "r²SCAN-D4": 14.1, "LC-ωPBE-D3(BJ)": 16.6}, {"member": "2,2′-bipyridine, as C₁₀H₈N₂", "note": "[Ni(H₂O)₆]²⁺ + C₁₀H₈N₂ ⇌ [Ni(C₁₀H₈N₂)(H₂O)₄]²⁺ + 2 H₂O.", "ωB97M-V": 12.5, "PBE0-D3(BJ)": 14.1, "r²SCAN-D4": 14.2, "LC-ωPBE-D3(BJ)": 15.5}, {"member": "3-amino-1,2,4-triazole, as C₂H₄N₄", "note": "[Ni(H₂O)₆]²⁺ + C₂H₄N₄ ⇌ [Ni(C₂H₄N₄)(H₂O)₅]²⁺ + H₂O.", "ωB97M-V": 3.6, "PBE0-D3(BJ)": 4.3, "r²SCAN-D4": 3.7, "LC-ωPBE-D3(BJ)": 5.0}, {"member": "acetonitrile, as C₂H₃N", "note": "[Ni(H₂O)₆]²⁺ + C₂H₃N ⇌ [Ni(C₂H₃N)(H₂O)₅]²⁺ + H₂O.", "ωB97M-V": 0.2, "PBE0-D3(BJ)": 0.8, "r²SCAN-D4": 0.9, "LC-ωPBE-D3(BJ)": 1.1}, {"member": "ammonia, as NH₃", "note": "[Ni(H₂O)₆]²⁺ + NH₃ ⇌ [Ni(NH₃)(H₂O)₅]²⁺ + H₂O.", "ωB97M-V": 6.7, "PBE0-D3(BJ)": 7.5, "r²SCAN-D4": 7.0, "LC-ωPBE-D3(BJ)": 7.9}, {"member": "benzimidazole, as C₇H₆N₂", "note": "[Ni(H₂O)₆]²⁺ + C₇H₆N₂ ⇌ [Ni(C₇H₆N₂)(H₂O)₅]²⁺ + H₂O.", "ωB97M-V": 3.7, "PBE0-D3(BJ)": 4.3, "r²SCAN-D4": 3.9, "LC-ωPBE-D3(BJ)": 5.3}, {"member": "benzotriazole, as C₆H₅N₃", "note": "[Ni(H₂O)₆]²⁺ + C₆H₅N₃ ⇌ [Ni(C₆H₅N₃)(H₂O)₅]²⁺ + H₂O.", "ωB97M-V": 1.9, "PBE0-D3(BJ)": 2.5, "r²SCAN-D4": 2.3, "LC-ωPBE-D3(BJ)": 3.2}, {"member": "diethylenetriamine, as C₄H₁₃N₃", "note": "[Ni(H₂O)₆]²⁺ + C₄H₁₃N₃ ⇌ [Ni(C₄H₁₃N₃)(H₂O)₃]²⁺ + 3 H₂O.", "ωB97M-V": 21.0, "PBE0-D3(BJ)": 22.8, "r²SCAN-D4": 21.5, "LC-ωPBE-D3(BJ)": 25.6}, {"member": "ethanolamine, as C₂H₇NO", "note": "[Ni(H₂O)₆]²⁺ + C₂H₇NO ⇌ [Ni(C₂H₇NO)(H₂O)₄]²⁺ + 2 H₂O.", "ωB97M-V": 8.3, "PBE0-D3(BJ)": 8.8, "r²SCAN-D4": 8.5, "LC-ωPBE-D3(BJ)": 10.2}, {"member": "ethylene glycol, as C₂H₆O₂", "note": "[Ni(H₂O)₆]²⁺ + C₂H₆O₂ ⇌ [Ni(C₂H₆O₂)(H₂O)₄]²⁺ + 2 H₂O.", "ωB97M-V": 1.2, "PBE0-D3(BJ)": 0.9, "r²SCAN-D4": 0.7, "LC-ωPBE-D3(BJ)": 1.9}, {"member": "ethylenediamine, as C₂H₈N₂", "note": "[Ni(H₂O)₆]²⁺ + C₂H₈N₂ ⇌ [Ni(C₂H₈N₂)(H₂O)₄]²⁺ + 2 H₂O. Its record lists a doubt.", "ωB97M-V": 13.7, "PBE0-D3(BJ)": 15.0, "r²SCAN-D4": 14.2, "LC-ωPBE-D3(BJ)": 16.8}, {"member": "hydrazine, as N₂H₄", "note": "[Ni(H₂O)₆]²⁺ + N₂H₄ ⇌ [Ni(N₂H₄)(H₂O)₅]²⁺ + H₂O.", "ωB97M-V": 5.9, "PBE0-D3(BJ)": 7.0, "r²SCAN-D4": 7.1, "LC-ωPBE-D3(BJ)": 7.1}, {"member": "hydroxylamine, as NH₂OH", "note": "[Ni(H₂O)₆]²⁺ + NH₂OH ⇌ [Ni(NH₂OH)(H₂O)₅]²⁺ + H₂O.", "ωB97M-V": 3.2, "PBE0-D3(BJ)": 3.8, "r²SCAN-D4": 3.9, "LC-ωPBE-D3(BJ)": 4.1}, {"member": "imidazole, as C₃H₄N₂", "note": "[Ni(H₂O)₆]²⁺ + C₃H₄N₂ ⇌ [Ni(C₃H₄N₂)(H₂O)₅]²⁺ + H₂O.", "ωB97M-V": 5.5, "PBE0-D3(BJ)": 6.1, "r²SCAN-D4": 5.8, "LC-ωPBE-D3(BJ)": 7.0}, {"member": "methylamine, as CH₅N", "note": "[Ni(H₂O)₆]²⁺ + CH₅N ⇌ [Ni(CH₅N)(H₂O)₅]²⁺ + H₂O.", "ωB97M-V": 4.9, "PBE0-D3(BJ)": 5.6, "r²SCAN-D4": 5.3, "LC-ωPBE-D3(BJ)": 6.3}, {"member": "pyrazole, as C₃H₄N₂", "note": "[Ni(H₂O)₆]²⁺ + C₃H₄N₂ ⇌ [Ni(C₃H₄N₂)(H₂O)₅]²⁺ + H₂O.", "ωB97M-V": 3.5, "PBE0-D3(BJ)": 4.0, "r²SCAN-D4": 3.6, "LC-ωPBE-D3(BJ)": 4.7}, {"member": "pyridine, as C₅H₅N", "note": "[Ni(H₂O)₆]²⁺ + C₅H₅N ⇌ [Ni(C₅H₅N)(H₂O)₅]²⁺ + H₂O.", "ωB97M-V": 3.3, "PBE0-D3(BJ)": 3.9, "r²SCAN-D4": 3.9, "LC-ωPBE-D3(BJ)": 4.8}, {"member": "thiazole, as C₃H₃NS", "note": "[Ni(H₂O)₆]²⁺ + C₃H₃NS ⇌ [Ni(C₃H₃NS)(H₂O)₅]²⁺ + H₂O.", "ωB97M-V": 2.6, "PBE0-D3(BJ)": 3.0, "r²SCAN-D4": 2.6, "LC-ωPBE-D3(BJ)": 4.1}, {"member": "thiourea, as CH₄N₂S", "note": "[Ni(H₂O)₆]²⁺ + CH₄N₂S ⇌ [Ni(CH₄N₂S)(H₂O)₅]²⁺ + H₂O. Its record lists a doubt.", "ωB97M-V": 0.7, "PBE0-D3(BJ)": 1.9, "r²SCAN-D4": 1.7, "LC-ωPBE-D3(BJ)": 2.5}, {"member": "triethanolamine, as C₆H₁₅NO₃", "note": "[Ni(H₂O)₆]²⁺ + C₆H₁₅NO₃ ⇌ [Ni(C₆H₁₅NO₃)(H₂O)₂]²⁺ + 4 H₂O.", "ωB97M-V": 11.8, "PBE0-D3(BJ)": 11.4, "r²SCAN-D4": 10.8, "LC-ωPBE-D3(BJ)": 14.4}, {"member": "triethylenetetramine, as C₆H₁₈N₄", "note": "[Ni(H₂O)₆]²⁺ + C₆H₁₈N₄ ⇌ [Ni(C₆H₁₈N₄)(H₂O)₂]²⁺ + 4 H₂O.", "ωB97M-V": 27.6, "PBE0-D3(BJ)": 29.6, "r²SCAN-D4": 27.8, "LC-ωPBE-D3(BJ)": 33.5}, {"member": "urea, as CH₄N₂O", "note": "[Ni(H₂O)₆]²⁺ + CH₄N₂O ⇌ [Ni(CH₄N₂O)(H₂O)₅]²⁺ + H₂O. Its record lists a doubt.", "ωB97M-V": 1.5, "PBE0-D3(BJ)": 1.5, "r²SCAN-D4": 1.5, "LC-ωPBE-D3(BJ)": 1.5}], "agreement": {"margin": 0.5, "all methods": {"on_each_member's_sign": {"agree": 23, "disagree": 0, "too_close_to_tell": 1}, "on_each_pair's_order": {"agree": 244, "disagree": 1, "too_close_to_tell": 31}}, "PBE0-D3(BJ) against ωB97M-V": {"on_each_member's_sign": {"agree": 23, "disagree": 0, "too_close_to_tell": 1}, "on_each_pair's_order": {"agree": 248, "disagree": 0, "too_close_to_tell": 28}, "mean_difference": 0.767, "mean_absolute_difference_as_percent_of_the_mean_size": 12.3, "mean_absolute_difference_in_changes_between_members_as_percent_of_their_mean_size": 9.2}, "r²SCAN-D4 against ωB97M-V": {"on_each_member's_sign": {"agree": 23, "disagree": 0, "too_close_to_tell": 1}, "on_each_pair's_order": {"agree": 246, "disagree": 0, "too_close_to_tell": 30}, "mean_difference": 0.379, "mean_absolute_difference_as_percent_of_the_mean_size": 7.5, "mean_absolute_difference_in_changes_between_members_as_percent_of_their_mean_size": 8.0}, "LC-ωPBE-D3(BJ) against ωB97M-V": {"on_each_member's_sign": {"agree": 23, "disagree": 0, "too_close_to_tell": 1}, "on_each_pair's_order": {"agree": 250, "disagree": 1, "too_close_to_tell": 25}, "mean_difference": 1.88, "mean_absolute_difference_as_percent_of_the_mean_size": 28.0, "mean_absolute_difference_in_changes_between_members_as_percent_of_their_mean_size": 18.5}}}, {"quantity": "the product's shortest bond from the centre to that ligand, in Å", "methods_and_checks": ["B3LYP-D4 in C-PCM water, with no outer waters. Each species' form was chosen by ωB97M-V, allowing for outer waters, and so needn't be its lowest without them, or in another method."], "members": [{"member": "1,2,3-triazole, as C₂H₃N₃", "note": "In [Ni(C₂H₃N₃)(H₂O)₅]²⁺.", "B3LYP-D4": 2.057}, {"member": "1,2,4-triazole, as C₂H₃N₃", "note": "In [Ni(C₂H₃N₃)(H₂O)₅]²⁺.", "B3LYP-D4": 2.047}, {"member": "1,3-diaminopropane, as C₃H₁₀N₂", "note": "In [Ni(C₃H₁₀N₂)(H₂O)₄]²⁺.", "B3LYP-D4": 2.07}, {"member": "2,2′-bipyridine, as C₁₀H₈N₂", "note": "In [Ni(C₁₀H₈N₂)(H₂O)₄]²⁺.", "B3LYP-D4": 2.054}, {"member": "3-amino-1,2,4-triazole, as C₂H₄N₄", "note": "In [Ni(C₂H₄N₄)(H₂O)₅]²⁺.", "B3LYP-D4": 2.046}, {"member": "acetonitrile, as C₂H₃N", "note": "In [Ni(C₂H₃N)(H₂O)₅]²⁺.", "B3LYP-D4": 2.032}, {"member": "ammonia, as NH₃", "note": "In [Ni(NH₃)(H₂O)₅]²⁺.", "B3LYP-D4": 2.062}, {"member": "benzimidazole, as C₇H₆N₂", "note": "In [Ni(C₇H₆N₂)(H₂O)₅]²⁺.", "B3LYP-D4": 2.039}, {"member": "benzotriazole, as C₆H₅N₃", "note": "In [Ni(C₆H₅N₃)(H₂O)₅]²⁺.", "B3LYP-D4": 2.052}, {"member": "diethylenetriamine, as C₄H₁₃N₃", "note": "In [Ni(C₄H₁₃N₃)(H₂O)₃]²⁺.", "B3LYP-D4": 2.093}, {"member": "ethanolamine, as C₂H₇NO", "note": "In [Ni(C₂H₇NO)(H₂O)₄]²⁺.", "B3LYP-D4": 2.071}, {"member": "ethylene glycol, as C₂H₆O₂", "note": "In [Ni(C₂H₆O₂)(H₂O)₄]²⁺.", "B3LYP-D4": 2.091}, {"member": "ethylenediamine, as C₂H₈N₂", "note": "In [Ni(C₂H₈N₂)(H₂O)₄]²⁺.", "B3LYP-D4": 2.083}, {"member": "hydrazine, as N₂H₄", "note": "In [Ni(N₂H₄)(H₂O)₅]²⁺.", "B3LYP-D4": 2.088}, {"member": "hydroxylamine, as NH₂OH", "note": "In [Ni(NH₂OH)(H₂O)₅]²⁺.", "B3LYP-D4": 2.086}, {"member": "imidazole, as C₃H₄N₂", "note": "In [Ni(C₃H₄N₂)(H₂O)₅]²⁺.", "B3LYP-D4": 2.034}, {"member": "methylamine, as CH₅N", "note": "In [Ni(CH₅N)(H₂O)₅]²⁺.", "B3LYP-D4": 2.069}, {"member": "pyrazole, as C₃H₄N₂", "note": "In [Ni(C₃H₄N₂)(H₂O)₅]²⁺.", "B3LYP-D4": 2.041}, {"member": "pyridine, as C₅H₅N", "note": "In [Ni(C₅H₅N)(H₂O)₅]²⁺.", "B3LYP-D4": 2.059}, {"member": "thiazole, as C₃H₃NS", "note": "In [Ni(C₃H₃NS)(H₂O)₅]²⁺.", "B3LYP-D4": 2.059}, {"member": "thiourea, as CH₄N₂S", "note": "In [Ni(CH₄N₂S)(H₂O)₅]²⁺.", "B3LYP-D4": 2.42}, {"member": "triethanolamine, as C₆H₁₅NO₃", "note": "In [Ni(C₆H₁₅NO₃)(H₂O)₂]²⁺.", "B3LYP-D4": 2.089}, {"member": "triethylenetetramine, as C₆H₁₈N₄", "note": "In [Ni(C₆H₁₈N₄)(H₂O)₂]²⁺.", "B3LYP-D4": 2.11}, {"member": "urea, as CH₄N₂O", "note": "In [Ni(CH₄N₂O)(H₂O)₅]²⁺.", "B3LYP-D4": 2.035}]}]}